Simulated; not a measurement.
{"formula": "InAlO2", "space_group": "R-3m", "property": "Seebeck coefficient against doping and temperature", "of": {"carriers": "holes"}, "method": {"name": "Boltzmann equation at a constant relaxation time, on r²SCAN's bands with spin–orbit coupling", "program": "The DFT code and BoltzTraP2 26.3.1", "known_error": "In our tests on 18 doped crystals with gaps under 1 eV in r²SCAN, it missed 76 measured coefficients by 24 μV/K in the median, and nine in ten by under 100."}, "notes": ["BoltzTraP2 interpolated the bands from 525 k-points that symmetry leaves distinct, and misses further points near the edges by about 1 meV.", "The undoped values hang on the gap, and the coefficient above all on the assumption that electrons and holes have the same relaxation time.", "Each mass is that of one parabolic band with as many holes and the same conductivity or Seebeck coefficient. Those are of the holes alone, and count the undoped crystal's own among them.", "While one sign of carrier conducts, the coefficient depends on how the relaxation time changes with energy, and not on its length. The second set of values has scattering in proportion to the density of states, which in doped crystals missed measurements by more, nearly always falling short, and sometimes had the wrong sign.", "The highest power factor is sought among the dopings of 10¹⁷ to 10²¹ per cm³ that give the coefficient the carriers' own sign, and leave the Fermi level within 0.5 eV of the gap.", "Doping only moves the Fermi level in the static crystal's bands, which is crude at 10²¹ per cm³. Phonon drag and polarons are left out, and whether the crystal can be so doped or so heated isn't calculated."], "caution": "Some of these results are doubtful; see the notes after them.", "structure": {"cell": {"a": 2.897, "c": 19.326}, "sites": [["In", "3a", 0, 0, 0], ["Al", "3b", 0, 0, 0.5], ["O", "6c", 0, 0, 0.117]], "relaxed_in": "r²SCAN", "starting_structure": "a calculated one from the Alexandria database"}, "values": {"net_doping_per_cm3": [1e+18, 1e+19, 1e+20, 1e+21], "seebeck_coefficient_microvolt_per_K": {"300 K": [372, 186, 34, null], "600 K": [172, 206, 68, null], "900 K": [96, 124, 95, null]}, "seebeck_coefficient_with_scattering_by_density_of_states_microvolt_per_K": {"300 K": [368, 176, 18, null], "600 K": [260, 211, 43, null], "900 K": [189, 177, 67, null]}, "seebeck_coefficient_by_axis_microvolt_per_K": {"a": {"300 K": [373, 186, 34, null], "600 K": [183, 208, 68, null], "900 K": [104, 130, 95, null]}, "c": {"300 K": [-104, 156, 36, null], "600 K": [-424, -359, 71, null], "900 K": [-367, -372, -37, null]}}, "conductivity_over_relaxation_time_1e18_per_ohm_m_s": {"300 K": [0.52, 4.9, 37, null], "600 K": [2.8, 5.3, 35, null], "900 K": [8.5, 9.9, 32, null]}, "conductivity_over_relaxation_time_by_axis_1e18_per_ohm_m_s": {"a": {"300 K": [0.78, 7.3, 55, null], "600 K": [4.1, 7.9, 52, null], "900 K": [13, 15, 48, null]}, "c": {"300 K": [0.0036, 0.018, 0.11, null], "600 K": [0.14, 0.07, 0.11, null], "900 K": [0.45, 0.35, 0.14, null]}}, "undoped_seebeck_coefficient_microvolt_per_K": {"300 K": 327, "600 K": 156, "900 K": 92}, "undoped_seebeck_coefficient_with_scattering_by_density_of_states_microvolt_per_K": {"300 K": 452, "600 K": 263, "900 K": 190}, "undoped_seebeck_coefficient_by_axis_microvolt_per_K": {"a": {"300 K": 347, "600 K": 168, "900 K": 100}, "c": {"300 K": -577, "600 K": -421, "900 K": -366}}, "undoped_conductivity_over_relaxation_time_1e18_per_ohm_m_s": {"300 K": 0.12, "600 K": 2.6, "900 K": 8.4}, "undoped_conductivity_over_relaxation_time_by_axis_1e18_per_ohm_m_s": {"a": {"300 K": 0.18, "600 K": 3.8, "900 K": 12}, "c": {"300 K": 0.0079, "600 K": 0.15, "900 K": 0.46}}, "undoped_carriers_of_each_sign_per_cm3": {"300 K": 2e+17, "600 K": 4.7e+18, "900 K": 1.7e+19}, "fermi_level_below_the_valence_band_top_eV": {"300 K": [-0.06, 0.01, 0.18, null], "600 K": [-0.08, -0.03, 0.17, null], "900 K": [-0.05, -0.03, 0.16, null]}, "conductivity_mass_in_electron_masses": {"300 K": [0.057, 0.058, 0.077, null], "600 K": [0.064, 0.065, 0.081, null], "900 K": [0.073, 0.074, 0.089, null]}, "seebeck_mass_in_electron_masses": {"300 K": [0.42, 0.4, 0.24, null], "600 K": [0.34, 0.33, 0.25, null], "900 K": [0.29, 0.29, 0.25, null]}, "highest_power_factor_over_relaxation_time_1e10_W_per_m_K2_s": {"300 K": 17, "600 K": 29, "900 K": 33}, "doping_at_that_power_factor_per_cm3": {"300 K": 1e+19, "600 K": 3e+19, "900 K": 6e+19}, "seebeck_coefficient_at_that_power_factor_microvolt_per_K": {"300 K": 170, "600 K": 157, "900 K": 123}, "gap_of_these_bands_eV": 0.24}, "ground_state": {"method": "r²SCAN", "program": "dft", "energy_above_hull_meV_per_atom": 66, "magnetic_order": "none"}, "notes_on_the_results": {"notes": ["The undoped crystal's own electrons and holes change the coefficient by 10 μV/K or more up to 10¹⁸ per cm³ at 300 K, up to 10¹⁹ at 600 K and up to 10¹⁹ at 900 K, and the second set's often at heavier doping and lower temperature too. Those values hang on the gap, and on giving electrons and holes the same relaxation time. r²SCAN usually makes a gap too narrow. HSE06 gives these bands a gap of 0.38 eV.", "The bands have a gap of 0.24 eV, against a gap or overlap of under 0.05 eV without spin–orbit coupling.", "Within 0.3 eV of their top, the valence bands have maxima at a point near k = (0.33, 0.33, 0.5) (2 valleys). Here k is in the reciprocal axes of the conventional cell. Valleys with a barrier of under 15 meV between them count as one.", "If the real crystal has a gap, even HSE06 may leave it too narrow or closed, since the structure was relaxed without one, which can move the bonds that set it.", "A null Seebeck coefficient at one doping is where the Fermi level would lie over 0.5 eV beyond the gap, which wasn't calculated.", "The values without an axis are for grains of all orientations side by side. It can conduct under 5% as well along c as it does at best, so the coefficient there is of little use, and a few carriers of the other sign can set it.", "The remaining notes are on the crystal's structure and ground state.", "The ground state's bands, in r²SCAN, touch or overlap only slightly, and that functional can close a real gap."]}, "run_times": {"this_property": ["r²SCAN+SOC single point with band energies (4 atoms, 400 k-points, bands at 111 k-points): 12 s on 4 vCPUs (AMD EPYC).", "r²SCAN+SOC single point with band energies, 2 runs (4 atoms, 400 k-points): 7 s (bands at 196 k-points) and 8 s (bands at 258 k-points) on 16 vCPUs (AMD EPYC).", "BoltzTraP2, band interpolation and Boltzmann transport (4 atoms, 2 bands, 525 irreducible k-points): 10 s on 4 vCPUs (AMD EPYC).", "BoltzTraP2, band interpolation and search for valleys (4 atoms, 2 bands, 525 irreducible k-points): 9 s on 4 vCPUs (AMD EPYC).", "Together these used 6.1 vCPU-minutes."]}}